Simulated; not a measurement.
{"formula": "Cr3RhN", "space_group": "Pm-3m", "property": "phonon-limited electrical resistivity", "method": {"name": "An attempt at harmonic phonons and their coupling to each spin's electrons by linear response in PBEsol, without spin–orbit coupling", "program": "dft", "known_error": "It leaves out magnons and disorder of the spins, and in our tests it gave 0.24 to 0.79 times the measured resistivities of seven magnets that are ordered at 300 K, and Fe's current a polarisation of 21%, against 77% measured in a film (arXiv:2412.20531)."}, "notes": ["It's in PBEsol since we don't run r²SCAN's linear response on magnets.", "The remaining notes are on the crystal's structure and ground state.", "A non-collinear magnetic order, of which none was calculated, may be lower.", "r²SCAN can give a metal moments that are too large, or that the real one lacks, and can choose the wrong order.", "r²SCAN puts the magnetic metals Cr, Fe and Co too low in energy beside many of their compounds, so this crystal's energy above the hull may be too high."], "caution": "Some of these results are doubtful; see the notes after them.", "structure": {"cell": {"a": 3.927}, "sites": [["Cr", "3c", 0, 0.5, 0.5], ["Rh", "1a", 0, 0, 0], ["N", "1b", 0.5, 0.5, 0.5]], "relaxed_in": "r²SCAN", "starting_structure": "a calculated one from the Materials Project"}, "values": {"resistivity_300K_microohm_cm": null}, "ground_state": {"method": "r²SCAN", "program": "dft", "energy_above_hull_meV_per_atom": 69, "magnetic_order": "antiferromagnetic"}, "notes_on_the_results": {"notes": ["No value is given. PBEsol loses or turns 79% of its moments, so the response would be of another state than the ground state's. Either state may be the real one.", "In PBEsol it has an imaginary harmonic phonon, of 13.4i meV at Γ, as folded into the magnetic cell's zone. In this magnetic order the crystal may distort, or be held by its atoms' own motion, or the functional may be wrong. Over the two modes of that frequency, Cr has 100% of the atoms' mean square displacement. Of the mean square motion between Cr and its nearest neighbours (N), nearly all is across the bonds. The run stops at the first phonon past about 2.5i meV, so any that it hadn't reached may be more strongly imaginary.", "The run wasn't on the structure given, but on the one to which it relaxes again in PBEsol.", "The remaining notes are on the crystal's structure and ground state.", "In its magnetic order, a distortion strains the crystal by up to 2.6%, which is averaged out in the structure that is given."]}, "run_times": {"this_property": ["PBEsol single point, 2 runs (10 atoms, spin-polarised): 8 s (80 k-points) and 16 s (9×9×9 k-mesh) on 4 vCPUs (AMD EPYC).", "PBEsol relaxation (10 atoms, 7×7×7 k-mesh, spin-polarised, 9 steps): 11 s on 16 vCPUs (AMD EPYC).", "PBEsol DFPT electron–phonon coupling with its ground state and Boltzmann resistivity, stopped early after an imaginary phonon (10 atoms, 432 k-points, 16-point q-mesh, spin-polarised): 3.1 min on 60 vCPUs (Intel Xeon).", "Together these used 3.1 vCPU-hours."]}}